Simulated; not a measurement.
{"formula": "Y2VGa6", "space_group": "P-3m1", "property": "altermagnetism and spin splitting", "method": {"name": "r²SCAN", "program": "dft", "known_error": "Its classing of a given order agreed with a second analysis for all 137 antiferromagnets in our tests, so it is as sure as the calculated order and structure."}, "notes": ["The remaining notes are on the crystal's structure and ground state.", "r²SCAN can give a metal moments that are too large, or that the real one lacks, and can choose the wrong order."], "caution": "The crystal's structure or ground state is in some doubt; see the notes after the results.", "values": {"is_altermagnet": false, "largest_spin_moment_within_a_sphere_μB": 2.08}, "structure": {"cell": {"a": 5.86, "c": 5.641}, "sites": [["Y", "2d", "1/3", "2/3", 0.1552], ["V", "1a", 0, 0, 0], ["Ga", "6i", 0.1803, 0.8197, 0.6712]], "relaxed_in": "r²SCAN", "starting_structure": "a calculated one from the Alexandria database"}, "ground_state": {"method": "r²SCAN", "program": "dft", "energy_above_hull_meV_per_atom": 99, "magnetic_order": "antiferromagnetic"}, "notes_on_the_results": {"notes": ["In the calculated order, spins are opposed in all of the V–V pairs at 5.64 Å and in 2/3 at 5.86 Å. The real crystal's pattern can be another.", "It isn't an altermagnet, since a translation takes one spin's atoms to the other's, which makes the two spins' bands the same at every k-point. None of the orders that were searched is one.", "The remaining notes are on the crystal's structure and ground state.", "A non-collinear magnetic order, of which none was calculated, is likely to be lower.", "In its magnetic order, a distortion strains the crystal by up to 0.3% and shifts atoms by up to 0.01 Å, which is averaged out in the structure that is given."]}}